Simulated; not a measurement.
{"material": "Fm-3m LaBi(100) on Fm-3m NdSe(100)", "family": "joints between two conductors", "design": {"substrate": "NdSe", "film": "LaBi", "fit": 1}, "method": "One abrupt interface between two stoichiometric slabs in vacuum, at 0 K, with the film strained to the substrate. Indices are on the axes of each space group's standard setting. Each crystal was relaxed beforehand in r²SCAN+rVV10 in VASP. The learned potential PET-MAD ranked its faces and endings, and with D3 chose the arrangement, and but for magnetic metals and some other magnets set the film's thinning and inner displacements and each slab's far face, which DFT holds as they are. r²SCAN+rVV10 in our DFT code (PAW, 480 eV, dipole correction) relaxed up to 6 Å on each side of the interface, and the same atoms of each slab alone, for up to three pairs of endings. The values are those of the pair with the highest work of separation less the cost of its two cuts, which is the potential's less what the bare slabs gain in DFT.", "check_against_measurements": {"summary": "The works were compared with published values for 30 pairs. The 6 pairs of solid elements, whose values rest on estimated surface energies, were 0.27 J/m² off (root mean square), but the 24 of a metal on a carbide, nitride or boride, mostly measured as liquid drops and then raised by 28% (the median by which the solid metals' calculated surface energies exceed their liquids' measured surface tensions), were 1.3 J/m² too high on average, and their differences hardly beat predicting none (1.15 against 1.26 J/m²). The work functions of 41 faces, nearly all of elements, were 0.31 eV off, and 0.11 eV too low on average. Works between other compounds, and the distance, are unchecked. About a fifth of the library was added after this comparison: most of its magnets, ordered alloys and semimetals, every crystal of over 24 atoms, and those with Pr, Nd or a noble gas.", "properties": {"work of separation": {"bar": "missed, with an error in a change of 1.18 J/m², against a bar of 0.45 and 1.44 for predicting no change", "least_change_taken_as_resolved": "1.45 J/m²"}, "contact potential": {"bar": "missed, with an error in a change of 0.41 eV, against a bar of 0.30 and 0.82 for predicting no change", "least_change_taken_as_resolved": "0.45 eV"}}}, "warnings": ["The 4f electrons of Nd are held in the core, as for a trivalent atom, by pslibrary's PAW files with an added f projector that was set by agreement with VASP.", "Nothing tests how far the two crystals would react in time, or whether this interface could be grown. Other faces, endings or oxygen contents can give very different values."], "caution": "Some of these results are doubtful; see the notes after them.", "substrate": {"formula": "NdSe", "space_group": "Fm-3m", "lattice_lengths_A": [5.956, 5.956, 5.956], "face": "(100)", "cells_in_the_ending": 1, "outer_planes_before_relaxing": "NdSe, NdSe at 3.0 Å", "on_the_relaxed_bare_face": "each element's outermost atom lies at a depth of 0.0 Å for Se and 0.4 Å for Nd", "bare_work_function_eV": 2.49}, "film": {"formula": "LaBi", "space_group": "Fm-3m", "lattice_lengths_A": [6.63, 6.63, 6.63], "face": "(100)", "cells_in_the_ending": 1, "outer_planes_before_relaxing": "LaBi, LaBi at 3.3 Å", "on_the_relaxed_bare_face": "each element's outermost atom lies at a depth of 0.0 Å for Bi and 0.2 Å for La", "note": "The lattice lengths are the unstrained crystal's, and the bare levels the strained film's.", "bare_work_function_eV": 3.84}, "fit": "4 cells of LaBi(100) on 5 of NdSe(100), with [01-1] along [01-3], in 88.7 Å² and 72 atoms; the film is strained by +0.4% and +0.4% in the plane and +0.1% along its normal", "values": {"work_of_separation_J_per_m2": 0.79, "shortest_distance_across_A": 3.22, "contact_potential_eV": 1.35}, "standard_errors": {"contact_potential_eV": 0.09}, "definitions": {"work_of_separation_J_per_m2": "The energy to part the interface into two relaxed slabs, with the film still strained.", "shortest_distance_across_A": "The shortest distance between an atom of the substrate and one of the film.", "contact_potential_eV": "The film's work function less the substrate's, on the bare faces that join.", "standard_errors": "Rough allowances for tied endings, a field in a slab, charge in r²SCAN's bands or a semimetal's gap on the k-mesh. They aren't statistical, and leave out the method's own error."}, "search": ["the learned potential PET-MAD, with D3's dispersion, relaxed 32 placings, and has a work of separation of 0.82 J/m² for this one", "NdSe ends, before relaxing and in one cell of its face, in NdSe, NdSe at 3.0 Å", "LaBi ends, before relaxing and in one cell of its face, in LaBi, LaBi at 3.3 Å", "the potential has no spin, and was given La in place of Nd"], "other_endings": [], "bonding": "shortest distance across 3.22 Å (Bi–Nd, the film's atom first); contacts within 1.17 times their covalent radii and 0.7 Å of both atoms' shortest: Bi–Nd 5.6 per nm² at 3.22–3.68 Å, La–Se 4.5 per nm² at 3.55–3.58 Å, La–Nd 4.5 per nm² at 3.79 Å", "structure": {"cell_A": [[4.212, 8.423, 0.0], [-8.423, 4.212, 0.0], [0.0, 0.0, 35.84]], "symbols": "Nd Se Nd Se Nd Se Nd Se Nd Se Nd Se Nd Se Nd Se Nd Se Nd Se Nd Se Nd Se Nd Se Nd Se Nd Se Nd Se Nd Se Nd Se Nd Se Nd Se La Bi La Bi La Bi La Bi La Bi La Bi La Bi La Bi La Bi La Bi La Bi La Bi La Bi La Bi La Bi La Bi", "substrate_atoms": 40, "positions_from_the_learned_potential_A": [[-2.11, 6.32, 6.94], [-4.21, 4.22, 6.63], [-4.21, 4.21, 9.82], [-2.11, 6.32, 9.86], [-2.12, 6.31, 12.87], [-4.23, 4.21, 12.96], [-4.29, 4.11, 16.09], [-2.23, 6.26, 15.94], [-2.11, 10.54, 6.94], [-4.21, 8.43, 6.63], [-4.21, 8.43, 9.82], [-2.11, 10.53, 9.86], [-2.09, 10.51, 12.87], [-4.21, 8.42, 12.94], [-4.21, 8.43, 16.08], [-2.05, 10.4, 15.95], [-6.32, 6.32, 6.94], [-0.0, 0.01, 6.63], [-0.0, 0.0, 9.82], [-6.32, 6.32, 9.86], [-6.33, 6.34, 12.86], [-8.4, 4.21, 12.96], [-8.33, 4.3, 16.07], [-6.36, 6.44, 15.93], [2.1, 6.32, 6.94], [-0.0, 4.22, 6.63], [-0.0, 4.21, 9.82], [2.11, 6.32, 9.86], [2.13, 6.33, 12.86], [-0.0, 4.23, 12.96], [-0.09, 4.29, 16.09], [2.24, 6.37, 15.94], [-2.11, 2.11, 6.94], [-0.0, 8.43, 6.63], [-0.0, 8.43, 9.82], [-2.11, 2.11, 9.86], [-2.11, 2.1, 12.73], [0.0, 8.4, 12.96], [0.09, 8.33, 16.06], [-2.1, 2.1, 15.58], [-2.09, 2.13, 29.07], [3.17, 7.39, 29.21], [-1.03, 9.49, 25.93], [-2.09, 2.12, 25.87], [-2.09, 2.13, 22.56], [-1.03, 9.51, 22.6], [-1.12, 9.58, 19.45], [-2.09, 2.15, 18.96], [0.02, 6.34, 29.07], [1.07, 3.18, 29.21], [-3.14, 5.28, 25.93], [0.01, 6.33, 25.87], [0.01, 6.34, 22.56], [-3.14, 5.28, 22.61], [-3.07, 5.36, 19.46], [0.01, 6.35, 19.11], [-6.3, 4.23, 29.07], [-1.04, 9.5, 29.21], [3.18, 7.38, 25.93], [-6.3, 4.23, 25.87], [-6.3, 4.23, 22.56], [3.17, 7.41, 22.61], [3.09, 7.33, 19.46], [-6.31, 4.24, 19.11], [-4.2, 8.44, 29.07], [-3.14, 5.28, 29.21], [1.07, 3.17, 25.93], [-4.2, 8.44, 25.87], [-4.19, 8.45, 22.62], [1.06, 3.18, 22.62], [1.13, 3.11, 19.47], [-4.2, 8.45, 19.31]], "relaxed_positions_A": [[-2.11, 6.32, 6.94], [-4.21, 4.22, 6.63], [-4.21, 4.21, 9.82], [-2.11, 6.32, 9.86], [-2.12, 6.29, 12.88], [-4.22, 4.21, 12.83], [-4.33, 4.13, 15.84], [-2.24, 6.27, 15.88], [-2.11, 10.54, 6.94], [-4.21, 8.43, 6.63], [-4.21, 8.43, 9.82], [-2.11, 10.53, 9.86], [-2.08, 10.51, 12.88], [-4.21, 8.42, 12.86], [-4.21, 8.42, 15.95], [-2.06, 10.39, 15.88], [-6.32, 6.32, 6.94], [-0.0, 0.01, 6.63], [-0.0, 0.0, 9.82], [-6.32, 6.32, 9.86], [-6.34, 6.33, 12.87], [-8.41, 4.2, 12.83], [-8.29, 4.29, 15.83], [-6.36, 6.45, 15.87], [2.1, 6.32, 6.94], [-0.0, 4.22, 6.63], [-0.0, 4.21, 9.82], [2.11, 6.32, 9.86], [2.12, 6.34, 12.87], [0.01, 4.22, 12.83], [-0.08, 4.33, 15.84], [2.24, 6.36, 15.87], [-2.11, 2.11, 6.94], [-0.0, 8.43, 6.63], [-0.0, 8.43, 9.82], [-2.11, 2.11, 9.86], [-2.1, 2.1, 12.73], [-0.0, 8.41, 12.83], [0.08, 8.29, 15.83], [-2.1, 2.1, 15.57], [-2.1, 2.13, 28.9], [3.17, 7.4, 29.04], [-1.04, 9.5, 25.76], [-2.1, 2.13, 25.7], [-2.1, 2.13, 22.41], [-1.04, 9.5, 22.43], [-1.1, 9.57, 19.2], [-2.1, 2.13, 19.05], [0.01, 6.34, 28.9], [1.06, 3.18, 29.04], [-3.15, 5.28, 25.76], [0.01, 6.34, 25.7], [0.01, 6.34, 22.41], [-3.15, 5.28, 22.43], [-3.07, 5.34, 19.2], [0.01, 6.34, 18.92], [-6.31, 4.24, 28.9], [-1.05, 9.5, 29.04], [3.17, 7.39, 25.76], [-6.31, 4.23, 25.7], [-6.31, 4.23, 22.41], [3.17, 7.39, 22.44], [3.09, 7.33, 19.21], [-6.31, 4.23, 18.92], [-4.2, 8.45, 28.9], [-3.15, 5.29, 29.04], [1.06, 3.18, 25.76], [-4.21, 8.44, 25.7], [-4.2, 8.44, 22.44], [1.06, 3.18, 22.44], [1.12, 3.1, 19.21], [-4.21, 8.44, 19.18]], "largest_force_eV_per_A": 0.033}, "notes_on_the_results": {"warnings": ["LaBi has few states at its Fermi level, which its faces, strain or doping can therefore move, and it's calculated without spin–orbit coupling. On this k-mesh its slab shows a gap of 0.19 eV, within which that level is unsure, and the standard errors allow half of it."]}, "run_times": ["structure search with the learned potential PET-MAD and D3 (72 atoms): 101 s on 16 vCPUs (AMD EPYC).", "r²SCAN+rVV10 relaxation of a slab in our DFT code, 3 runs (32 to 72 atoms): 29 to 168 s each on 16 vCPUs (AMD EPYC).", "r²SCAN+rVV10 single point of a slab in our DFT code, 3 runs (32 to 72 atoms): 63 to 832 s each on 16 vCPUs (AMD EPYC, Intel Xeon)."]}